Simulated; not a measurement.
{"formula": "BiNbO4", "space_group": "C2/c", "property": "band gap under pressure", "method": {"name": "r²SCAN, from cells of slightly less and more volume with the shape and atoms relaxed, at 0 K", "program": "dft", "known_error": "In our tests of r²SCAN on nine mostly stiff crystals without moments, the gap's dE/d ln V was on average 1.0 eV from the measured one and its dE/dP 7 meV per GPa, though a soft crystal's error per GPa can be many times that."}, "notes": ["The slopes leave out spin–orbit coupling, which can change them.", "The remaining notes are on the crystal's structure and ground state.", "With spin–orbit coupling a gap in r²SCAN is usually too narrow, so it needn't be nearer the real one than the gap without."], "caution": "Some of these results are doubtful; see the notes after them.", "structure": {"cell": {"a": 7.176, "b": 11.265, "c": 5.112, "beta": 130.09}, "sites": [["Bi", "4e", 0, 0.134, 0.25], ["Nb", "4e", 0, 0.6002, 0.25], ["O", "8f", 0.1527, 0.2927, 0.6609], ["O", "8f", 0.2323, 0.4678, 0.1996]], "relaxed_in": "r²SCAN", "starting_structure": "a calculated one from the Alexandria database"}, "values": {"gap_slope_with_pressure_meV_per_GPa": null, "gap_slope_with_log_volume_eV": null, "least_direct_gap_slope_with_log_volume_eV": null, "hydrostatic_bulk_modulus_GPa": 132}, "ground_state": {"method": "r²SCAN", "program": "dft", "energy_above_hull_meV_per_atom": 18, "band_gap_eV": 2.94, "band_gap_with_spin_orbit_eV": 2.7, "magnetic_order": "none"}, "notes_on_the_results": {"notes": ["With 2% less and more volume (steps of 0.02 in ln V), and the shape and atoms relaxed, the pressure changes by +2.92 and −2.38 GPa, which is a bulk modulus of 132 GPa. Each 1% of volume changes a by 0.40%, b by 0.51% and c by 0.39%, and the angles too.", "The r²SCAN gap changes by −74 meV when squeezed and by +88 meV when stretched. Those make no single slope. The squeezed side alone gives a dE/d ln V of 3.70 eV and the stretched side 4.42, and neither counts as a result.", "The least direct gap changes by −70 meV when squeezed and by +80 meV when stretched. Those make no single slope. The squeezed side alone gives a dE/d ln V of 3.49 eV and the stretched side 3.98, and neither counts as a result.", "The remaining notes are on the crystal's structure and ground state.", "The crystal lies 18 meV per atom above another structure of this formula, a measured one (COD 1532718) in space group Pnna.", "Without spin–orbit coupling, a wide gap in r²SCAN of an oxide of Bi is typically within about 10% of the measured edge of absorption."]}, "run_times": {"this_property": ["r²SCAN relaxation in a fixed cell, 9 runs (12 atoms, 256 k-points): from 12 s (1 step) to 29 s (7 steps) on 16 vCPUs (AMD EPYC), summing to 3.1 min.", "r²SCAN single point with band energies, 3 runs (12 atoms, 60 k-points): from 9 s (bands at 48 k-points) to 13 s (bands at 72 k-points) on 4 vCPUs (AMD EPYC), summing to 33 s.", "Together these used 52 vCPU-minutes."]}}